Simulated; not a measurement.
{"formula": "CaCuScTeS2", "space_group": "Cmcm", "property": "relaxed structure and formation energy", "method": {"name": "r²SCAN", "program": "dft", "known_error": "On compounds other than oxides and halides in our tests, it missed measured formation enthalpies by 0.06 eV per atom and volumes by 1.6% on average. Its competing phases and elements may have used any of our builds. Put on one zero, their energies agreed within 0.13 meV per atom in nine of ten, but about one magnetic run in fifty ended in another state."}, "notes": ["A learned potential took the relaxation's first steps, and DFT finished it. No distortion of lower symmetry was looked for, except any that an order of spins or orbitals brings, so the crystal may be unstable against one.", "The values with spin–orbit coupling rest on a further run, with no atom moved. All the others leave it out.", "The hull is built from a list of measured and predicted phases of these elements, in the same method. Most of those were relaxed by a learned potential and then loosely by DFT, which in a few left the potential's cell as it was.", "In our tests the cohesive energies of 22 transition metals missed by 0.4 eV per atom on average, and a compound carries its elements' errors in proportion.", "Our list of phases has no other structure of this formula, so none was compared.", "r²SCAN puts Cu's and Ag's filled d levels too high, so such a compound's gap is typically 0.6 to 1.1 eV too narrow, and can close."], "caution": "Some of these results are doubtful; see the notes after them.", "structure": {"cell": {"a": 3.835, "b": 13.493, "c": 10.493}, "sites": [["Ca", "4c", 0, 0.2046, 0.25], ["Cu", "4c", 0, 0.5184, 0.25], ["Sc", "4a", 0, 0, 0], ["Te", "4c", 0, 0.892, 0.25], ["S", "8f", 0, 0.3813, 0.5752]], "relaxed_in": "r²SCAN", "before_relaxation": {"source": "a calculated one from the Open Quantum Materials Database", "space_group": "Cmcm", "cell": {"a": 3.82, "b": 13.649, "c": 10.371}, "sites": [["Ca", "4c", 0, 0.2037, 0.25], ["Cu", "4c", 0, 0.5183, 0.25], ["Sc", "4a", 0, 0, 0], ["Te", "4c", 0, 0.8904, 0.25], ["S", "8f", 0, 0.3807, 0.5737]]}}, "values": {"formation_energy_eV_per_atom": -1.576, "energy_above_hull_meV_per_atom": 92, "cohesive_energy_eV_per_atom": 4.61, "band_gap_eV": 0.34, "gap_is_direct": true, "least_direct_gap_eV": 0.34, "density_g_per_cm3": 4.16, "volume_Å3_per_atom": 22.63, "magnetic_order": "none", "formation_energy_with_spin_orbit_eV_per_atom": -1.572, "band_gap_with_spin_orbit_eV": 0.3, "least_direct_gap_with_spin_orbit_eV": 0.3, "dimensions_of_bonding": 3, "is_polar": false, "nearest_neighbours_Å": {"Cu–S": 2.28, "Cu–Te": 2.57, "Sc–S": 2.62, "Ca–S": 2.9}, "neighbours": {"Ca": "4 S at 2.90 Å, 2 Cu at 3.16 Å and 2 Te at 3.17 Å [CaS₄Te₂ trigonal prism]", "Cu": "2 S at 2.28 Å (107° apart), 2 Te at 2.57 Å, 2 Ca at 3.16 Å and 4 Sc at 3.26 Å [CuS₂Te₂ tetrahedron, angles 97 to 113°]", "Sc": "4 S at 2.62 Å, 2 Te at 3.00 Å and 4 Cu at 3.26 Å [ScS₄Te₂ octahedron, angles 86 to 94°]", "Te": "2 Cu at 2.57 Å (97° apart), 2 Sc at 3.00 Å and 2 Ca at 3.17 Å", "S": "1 Cu at 2.28 Å, 2 Sc at 2.62 Å and 2 Ca at 2.90 Å"}, "shortest_distances_of_other_pairs_Å": {"Ca–Sc": 3.81, "Ca–Ca": 3.84, "Cu–Cu": 3.84, "Sc–Sc": 3.84}, "lowest_mixture_of_other_formulas": [{"formula": "CaSc2S4", "space_group": "Pnma", "share_of_atoms": 0.583, "formation_energy_eV_per_atom": -2.277, "structure_is_from": "the Materials Project"}, {"formula": "Cu7Te4", "space_group": "P-3m1", "share_of_atoms": 0.229, "formation_energy_eV_per_atom": -0.081, "structure_is_from": "OQMD"}, {"formula": "CaTe", "space_group": "Fm-3m", "share_of_atoms": 0.167, "formation_energy_eV_per_atom": -1.925, "structure_is_from": "the Materials Project"}, {"formula": "Cu", "share_of_atoms": 0.021}], "energy_above_that_mixture_meV_per_atom": 92}, "notes_on_the_results": {"notes": ["With a gap as narrow as this crystal's, r²SCAN can put the wrong valley lowest, as it does in Ge.", "In a separate calculation of its elastic constants at 0 K, a strain lowered the structure's energy, so it came out mechanically unstable. These values are for it undistorted.", "Through its 2 Te and 4 S, Ca shares faces with 2 Ca, edges with 3 Cu and 2 Sc, and corners with 2 Cu and 8 Sc. Through its 2 Te and 2 S, Cu shares edges with 3 Ca and 4 Sc, and corners with 2 Ca and 2 Cu (Cu–Te–Cu 97°). Through its 2 Te and 4 S, Sc shares edges with 2 Ca, 4 Cu and 2 Sc, and corners with 8 Ca and 2 Sc (Sc–Te–Sc 122°).", "The formation energy is relative to fcc Ca, fcc Cu, hcp Sc (ferromagnetic in r²SCAN, unlike the real metal; the moments lower that metal by about 40 meV per Sc atom), trigonal Te and orthorhombic S₈.", "No moments survive from a start with parallel spins.", "The band gap is direct, at the zone-boundary point k = (0, 1, 0). Here k is in the reciprocal axes of the conventional cell.", "Spin–orbit coupling changes the gap by at most a third, and on average narrows the direct gaps by under a third of the least one, so the bands are taken not to be inverted by it."]}, "run_times": {"relaxation_and_ground_state": ["The learned potential PET-MAD, first guess at the structure, which DFT may not use (12 atoms): 14 s on 4 vCPUs (AMD EPYC).", "r²SCAN single point, 6 runs (12 atoms): from 9 s (81 k-points, light settings) to 21 s (48 k-points, spin-polarised) on 4 vCPUs (AMD EPYC), summing to 92 s.", "r²SCAN relaxation (12 atoms, 80 k-points, 5 steps): 9 s on 16 vCPUs (AMD EPYC).", "r²SCAN single point with band energies (12 atoms, 96 k-points, bands at 99 k-points): 12 s on 16 vCPUs (AMD EPYC).", "r²SCAN single point with band energies (12 atoms, 96 k-points, bands at 5 k-points): 12 s on 4 vCPUs (AMD EPYC).", "r²SCAN+SOC single point with band energies, 2 runs (12 atoms, 81 k-points): 10 s (bands at 9 k-points) and 15 s (with a search for the band edges over many further k-points) on 16 vCPUs (AMD EPYC).", "Together these used 20 vCPU-minutes."]}}